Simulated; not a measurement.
{"material": "amorphous Si₀.₆Sc₀.₄O₁.₈ on Ge", "family": "amorphous insulators on silicon, germanium and other cubic channels", "design": {"channel": "Ge", "host": "Si", "guest": "Sc", "share": 0.4, "nitrogen": 0}, "what": "one periodic stack of amorphous Si₀.₆Sc₀.₄O₁.₈ and Ge(001), with two interfaces", "formula": "Sc20Ge88O106Si30", "method": "A stack is periodic, with two abrupt interfaces on Ge(001), and has no native oxide, interlayer, hydrogen or fixed charge. The insulator has just enough extra anions to take the electrons of the faces' cut bonds. The insulator was melted and quenched between the faces by the learned potential PET-MAD, with every mass set to 25 u, under restraints that keep the channel whole, its back bonds free of anions, the anions apart and the film unpolarised. Then r²SCAN relaxed it for up to about eight steps at one k-point, with the channel's inner planes held, and lined up the two sides by the potentials at their atoms. The insulator's edges are medians over 6 cells of the glass alone, which PET-MAD quenched and r²SCAN relaxed. They are from PBE0 with 1/ε∞ of exact exchange, in one snapshot of PET-MAD's zero-point and 300 K vibrations. The channel's edges are HSE06's at r²SCAN's lattice, with the valence edge raised as spin–orbit coupling raises r²SCAN's. The code is our DFT code, but for the channel's lattice and spin–orbit shift and the glass's ε∞, which are VASP's.", "check_against_measurements": {"summary": "This method failed its check, against internal photoemission from one group on 12 channels and photoemission from seven groups on silicon. Between channels, a change in the insulator's conduction edge over the channel's valence edge was 0.68 eV off (root mean square), where 0.5 was allowed and predicting no change gives 0.70. A change of insulator was 0.69 eV off for electrons, against 0.64, and 0.87 for holes, against 0.92. Without silica, both were about twice as far off as predicting no change. Against internal photoemission, the conduction edges of insulators other than silica lay 0.5 eV too low on silicon, on average, and 0.5 eV too high on germanium. Barriers for holes were 0.7 eV too high on average, and Al₂O₃'s and HfO₂'s on silicon 0.9 to 2.3 eV too high. Nine of the alloy channels weren't compared, SiGe among them. The channel's gap, which the barrier for electrons subtracts, is unchecked, as are the density, the permittivity and the bonds.", "properties": {}}, "caveats": ["The potential feels no long-range field, and it sets where the ions near the interface end up, and so the interface's dipole. Melting eight pairs again in r²SCAN moved their mean barriers by up to 0.7 eV, and the standard errors leave that out.", "A stack has a gap if r²SCAN gives it over 0.3 eV at its one k-point. The others are averaged in, and the mean is unsound if they are the majority.", "By our own rule, a cell is partly crystallised if its cations' strongest Bragg peak is over half a perfect crystal's. Glassy ones have 0.15 to 0.4 of it, and some lie between.", "The hybrid's gaps of these glasses can miss those of real films by about 2 eV either way. Silica's is 9.9 eV against a measured 8.9 (Afanas'ev and Stesmans, 2000)."], "this_stack": {"electron_barrier_ev": 3.836, "hole_barrier_ev": 3.399, "r2scan_gap_at_one_k_point_ev": 0.568}, "mean_of_all_stacks": {"electron_barrier_ev": 3.606, "hole_barrier_ev": 3.629, "percent_with_a_gap": 90.0}, "partly_crystallised": false, "strongest_bragg_peak_of_the_cations": 0.185, "mean_atom_of_the_channel_faces": {"bonds_to_insulator_anions": 1.938, "bonds_to_insulator_cations": 0.0, "bonds_along_the_face": 0.0, "share_with_under_four_bonds": 0.062}, "largest_force_left_ev_angstrom": 0.2, "quench_ps": 13.8, "structure_from_learned_potential": {"lattice_angstrom": [[11.361, 0.0, 0.0], [0.0, 11.361, 0.0], [0.0, 0.0, 32.309]], "sites_fractional": [["Ge", 0.0386, 0.0157, 0.4378], ["Ge", 0.2441, 0.2269, 0.4361], ["Ge", 0.0158, 0.5248, 0.4416], ["Ge", 0.253, 0.7216, 0.4326], ["Ge", 0.5207, 0.0094, 0.4452], ["Ge", 0.7344, 0.2205, 0.4467], ["Ge", 0.508, 0.5171, 0.4421], ["Ge", 0.7148, 0.7268, 0.4374], ["Ge", 0.1222, 0.3739, 0.3988], ["Ge", 0.3852, 0.1162, 0.3961], ["Ge", 0.1352, 0.8699, 0.3943], ["Ge", 0.3838, 0.6122, 0.3896], ["Ge", 0.6279, 0.3701, 0.4023], ["Ge", 0.8778, 0.1192, 0.3997], ["Ge", 0.6183, 0.8751, 0.3953], ["Ge", 0.8728, 0.6276, 0.3972], ["Ge", 0.9966, 0.2496, 0.3541], ["Ge", 0.2554, 0.9993, 0.3515], ["Ge", 0.9985, 0.7511, 0.3525], ["Ge", 0.2455, 0.4925, 0.3513], ["Ge", 0.5032, 0.2516, 0.354], ["Ge", 0.7511, 0.998, 0.3535], ["Ge", 0.4996, 0.7517, 0.3502], ["Ge", 0.75, 0.4962, 0.3545], ["Ge", 0.125, 0.125, 0.3077], ["Ge", 0.375, 0.375, 0.3077], ["Ge", 0.125, 0.625, 0.3077], ["Ge", 0.375, 0.875, 0.3077], ["Ge", 0.625, 0.125, 0.3077], ["Ge", 0.875, 0.375, 0.3077], ["Ge", 0.625, 0.625, 0.3077], ["Ge", 0.875, 0.875, 0.3077], ["Ge", 0.0, 0.0, 0.2637], ["Ge", 0.25, 0.25, 0.2637], ["Ge", 0.0, 0.5, 0.2637], ["Ge", 0.25, 0.75, 0.2637], ["Ge", 0.5, 0.0, 0.2637], ["Ge", 0.75, 0.25, 0.2637], ["Ge", 0.5, 0.5, 0.2637], ["Ge", 0.75, 0.75, 0.2637], ["Ge", 0.125, 0.375, 0.2198], ["Ge", 0.375, 0.125, 0.2198], ["Ge", 0.125, 0.875, 0.2198], ["Ge", 0.375, 0.625, 0.2198], ["Ge", 0.625, 0.375, 0.2198], ["Ge", 0.875, 0.125, 0.2198], ["Ge", 0.625, 0.875, 0.2198], ["Ge", 0.875, 0.625, 0.2198], ["Ge", 0.0, 0.25, 0.1758], ["Ge", 0.25, 0.0, 0.1758], ["Ge", 0.0, 0.75, 0.1758], ["Ge", 0.25, 0.5, 0.1758], ["Ge", 0.5, 0.25, 0.1758], ["Ge", 0.75, 0.0, 0.1758], ["Ge", 0.5, 0.75, 0.1758], ["Ge", 0.75, 0.5, 0.1758], ["Ge", 0.125, 0.125, 0.1319], ["Ge", 0.375, 0.375, 0.1319], ["Ge", 0.125, 0.625, 0.1319], ["Ge", 0.375, 0.875, 0.1319], ["Ge", 0.625, 0.125, 0.1319], ["Ge", 0.875, 0.375, 0.1319], ["Ge", 0.625, 0.625, 0.1319], ["Ge", 0.875, 0.875, 0.1319], ["Ge", 0.0087, 0.9902, 0.0897], ["Ge", 0.2562, 0.2476, 0.0862], ["Ge", 0.9972, 0.5034, 0.0859], ["Ge", 0.2529, 0.7491, 0.0872], ["Ge", 0.5056, 0.0016, 0.0854], ["Ge", 0.7496, 0.2527, 0.0866], ["Ge", 0.5094, 0.4949, 0.0887], ["Ge", 0.75, 0.7538, 0.0866], ["Ge", 0.1249, 0.3737, 0.0442], ["Ge", 0.3999, 0.1404, 0.0398], ["Ge", 0.1277, 0.8683, 0.0416], ["Ge", 0.391, 0.6273, 0.0479], ["Ge", 0.6387, 0.3872, 0.04], ["Ge", 0.8824, 0.1192, 0.0508], ["Ge", 0.6326, 0.8814, 0.04], ["Ge", 0.892, 0.6504, 0.0424], ["Ge", 0.0323, 0.2054, 0.0068], ["Ge", 0.2593, 0.0096, 0.0054], ["Ge", 0.9885, 0.7854, 0.9841], ["Ge", 0.2716, 0.493, 0.0084], ["Ge", 0.4938, 0.3039, 0.99], ["Ge", 0.7759, 0.0046, 0.9995], ["Ge", 0.5257, 0.7297, 0.9988], ["Ge", 0.7519, 0.5409, 0.999], ["O", 0.0635, 0.4796, 0.6634], ["O", 0.853, 0.5285, 0.7981], ["Si", 0.0443, 0.8652, 0.5216], ["O", 0.0134, 0.8978, 0.7858], ["O", 0.9969, 0.3555, 0.9257], ["Si", 0.2038, 0.1942, 0.8628], ["Si", 0.9962, 0.5837, 0.7823], ["Sc", 0.8993, 0.58, 0.6868], ["O", 0.96, 0.163, 0.961], ["O", 0.5215, 0.8191, 0.7395], ["O", 0.4079, 0.2985, 0.716], ["Si", 0.7167, 0.5522, 0.7754], ["Sc", 0.9152, 0.1339, 0.8208], ["Sc", 0.4333, 0.3307, 0.6114], ["Sc", 0.4326, 0.5802, 0.8112], ["O", 0.017, 0.2815, 0.5193], ["O", 0.9109, 0.1678, 0.881], ["Si", 0.2894, 0.9874, 0.7017], ["O", 0.7117, 0.3467, 0.8357], ["O", 0.1101, 0.2989, 0.7124], ["Sc", 0.6496, 0.262, 0.7701], ["O", 0.3264, 0.2657, 0.4803], ["Si", 0.1701, 0.5933, 0.9267], ["O", 0.7558, 0.1209, 0.7832], ["O", 0.7571, 0.9009, 0.7495], ["O", 0.7448, 0.9352, 0.9043], ["Si", 0.8989, 0.201, 0.6203], ["Sc", 0.8244, 0.7547, 0.6179], ["O", 0.9915, 0.9195, 0.5652], ["O", 0.2315, 0.4722, 0.9097], ["Sc", 0.6654, 0.7859, 0.7131], ["O", 0.9477, 0.8377, 0.8673], ["O", 0.2601, 0.1916, 0.7714], ["O", 0.422, 0.3391, 0.5517], ["O", 0.2507, 0.3337, 0.6454], ["O", 0.7711, 0.8907, 0.5743], ["Si", 0.1719, 0.397, 0.6831], ["Si", 0.8855, 0.2311, 0.5294], ["Si", 0.806, 0.8645, 0.8674], ["O", 0.1655, 0.0282, 0.7208], ["O", 0.6413, 0.5334, 0.8902], ["Si", 0.9979, 0.2149, 0.9161], ["O", 0.4716, 0.9375, 0.4889], ["Si", 0.8415, 0.4046, 0.8332], ["O", 0.3493, 0.9638, 0.5741], ["O", 0.0292, 0.6797, 0.8169], ["Si", 0.8693, 0.9944, 0.5692], ["O", 0.5566, 0.3014, 0.9415], ["Sc", 0.4674, 0.0452, 0.8396], ["O", 0.0261, 0.5826, 0.9228], ["Si", 0.0398, 0.8194, 0.8282], ["O", 0.0574, 0.4194, 0.5861], ["Sc", 0.0214, 0.1266, 0.7059], ["O", 0.2186, 0.582, 0.625], ["Si", 0.08, 0.5455, 0.6136], ["O", 0.8638, 0.0882, 0.5314], ["O", 0.1408, 0.1229, 0.4547], ["O", 0.4477, 0.7732, 0.9543], ["O", 0.4027, 0.9037, 0.8839], ["O", 0.6118, 0.6232, 0.4617], ["O", 0.7313, 0.7435, 0.8626], ["O", 0.3926, 0.0774, 0.7157], ["Sc", 0.2053, 0.1776, 0.6231], ["O", 0.003, 0.9531, 0.4852], ["O", 0.1831, 0.8408, 0.5252], ["O", 0.0839, 0.6202, 0.5673], ["O", 0.5874, 0.9578, 0.8056], ["O", 0.663, 0.2571, 0.709], ["O", 0.214, 0.427, 0.5237], ["O", 0.6339, 0.6296, 0.9797], ["Si", 0.6508, 0.0376, 0.9191], ["Sc", 0.1778, 0.018, 0.7886], ["O", 0.9892, 0.7373, 0.5107], ["Si", 0.4221, 0.9034, 0.9336], ["O", 0.4928, 0.1838, 0.7828], ["O", 0.7526, 0.8034, 0.4819], ["O", 0.2789, 0.9998, 0.6506], ["Si", 0.2873, 0.4455, 0.8644], ["O", 0.721, 0.0949, 0.9591], ["Sc", 0.3724, 0.848, 0.5296], ["O", 0.8757, 0.8967, 0.9814], ["O", 0.3078, 0.9612, 0.9564], ["O", 0.1443, 0.6161, 0.4547], ["O", 0.4895, 0.6895, 0.8614], ["O", 0.8263, 0.2636, 0.6562], ["O", 0.3619, 0.7326, 0.7906], ["Si", 0.3876, 0.1888, 0.7486], ["O", 0.3274, 0.7318, 0.4797], ["O", 0.5985, 0.1105, 0.8806], ["O", 0.2645, 0.4772, 0.7086], ["O", 0.1372, 0.1887, 0.9069], ["O", 0.7521, 0.4751, 0.673], ["O", 0.973, 0.6523, 0.7387], ["O", 0.3108, 0.8565, 0.7194], ["Sc", 0.9275, 0.5987, 0.5397], ["O", 0.2763, 0.5677, 0.8388], ["O", 0.1669, 0.1331, 0.9972], ["O", 0.0323, 0.1844, 0.638], ["O", 0.0753, 0.4715, 0.7776], ["Sc", 0.9264, 0.8537, 0.7307], ["O", 0.8568, 0.0661, 0.6118], ["O", 0.9505, 0.6199, 0.6254], ["O", 0.6836, 0.428, 0.7588], ["O", 0.5405, 0.9771, 0.9441], ["Si", 0.3952, 0.8431, 0.7615], ["O", 0.3283, 0.134, 0.8594], ["Si", 0.7152, 0.9835, 0.7894], ["O", 0.8259, 0.4907, 0.9542], ["O", 0.953, 0.5025, 0.4901], ["O", 0.4403, 0.5166, 0.6104], ["Sc", 0.584, 0.3705, 0.8858], ["O", 0.4906, 0.5162, 0.6962], ["O", 0.4204, 0.459, 0.7709], ["Si", 0.3426, 0.6219, 0.6052], ["Si", 0.6246, 0.6473, 0.862], ["Sc", 0.6852, 0.7797, 0.5358], ["Sc", 0.1065, 0.2971, 0.7804], ["O", 0.5316, 0.7966, 0.5671], ["Sc", 0.3097, 0.7635, 0.8582], ["Si", 0.7074, 0.333, 0.6711], ["O", 0.109, 0.1337, 0.8305], ["O", 0.2168, 0.7104, 0.9054], ["Si", 0.1182, 0.3399, 0.5495], ["O", 0.19, 0.2305, 0.5677], ["O", 0.7751, 0.658, 0.5666], ["Si", 0.3929, 0.0138, 0.6171], ["O", 0.2088, 0.3336, 0.8451], ["O", 0.5065, 0.9377, 0.6339], ["O", 0.944, 0.9785, 0.6946], ["O", 0.6276, 0.1154, 0.4625], ["O", 0.6291, 0.5997, 0.8116], ["O", 0.1714, 0.8669, 0.8366], ["O", 0.3714, 0.4, 0.9817], ["Si", 0.5193, 0.8021, 0.6175], ["O", 0.7946, 0.2773, 0.494], ["O", 0.8084, 0.9544, 0.8273], ["O", 0.9338, 0.3135, 0.8138], ["O", 0.6007, 0.3565, 0.6364], ["O", 0.839, 0.7528, 0.6791], ["O", 0.632, 0.7362, 0.6413], ["O", 0.1969, 0.5938, 0.9764], ["O", 0.8666, 0.2724, 0.5775], ["O", 0.7323, 0.645, 0.7388], ["O", 0.3546, 0.9585, 0.7897], ["Si", 0.3506, 0.3754, 0.5114], ["Sc", 0.5835, 0.5387, 0.6497], ["Si", 0.3972, 0.4406, 0.7234], ["O", 0.4002, 0.1558, 0.6172], ["Si", 0.93, 0.4783, 0.9203], ["O", 0.0048, 0.1496, 0.7649], ["O", 0.4278, 0.4147, 0.8622], ["O", 0.3278, 0.6678, 0.558], ["Sc", 0.1894, 0.6549, 0.5193], ["O", 0.8771, 0.4761, 0.8739], ["O", 0.4031, 0.7296, 0.6316], ["O", 0.4187, 0.4785, 0.485]]}, "structure_after_r2scan": {"lattice_angstrom": [[11.361, 0.0, 0.0], [0.0, 11.361, 0.0], [0.0, 0.0, 32.309]], "sites_fractional": [["Ge", 0.0338, 0.0208, 0.4395], ["Ge", 0.2452, 0.2295, 0.4347], ["Ge", 0.0093, 0.5195, 0.4378], ["Ge", 0.2349, 0.7225, 0.4316], ["Ge", 0.5242, 0.9899, 0.4484], ["Ge", 0.7191, 0.2171, 0.4445], ["Ge", 0.495, 0.5138, 0.4399], ["Ge", 0.7159, 0.7122, 0.4364], ["Ge", 0.1221, 0.3716, 0.3975], ["Ge", 0.3843, 0.1069, 0.3989], ["Ge", 0.1221, 0.8711, 0.3948], ["Ge", 0.3755, 0.619, 0.3901], ["Ge", 0.6151, 0.3651, 0.4013], ["Ge", 0.8732, 0.1212, 0.4007], ["Ge", 0.6239, 0.8684, 0.3963], ["Ge", 0.8701, 0.6204, 0.3935], ["Ge", 0.9951, 0.2475, 0.3534], ["Ge", 0.2514, 0.9959, 0.3521], ["Ge", 0.9945, 0.7496, 0.3509], ["Ge", 0.2443, 0.4938, 0.3507], ["Ge", 0.4974, 0.2436, 0.3532], ["Ge", 0.7512, 0.9973, 0.3533], ["Ge", 0.4993, 0.7513, 0.3502], ["Ge", 0.743, 0.4901, 0.353], ["Ge", 0.125, 0.125, 0.3077], ["Ge", 0.375, 0.375, 0.3077], ["Ge", 0.125, 0.625, 0.3077], ["Ge", 0.375, 0.875, 0.3077], ["Ge", 0.625, 0.125, 0.3077], ["Ge", 0.875, 0.375, 0.3077], ["Ge", 0.625, 0.625, 0.3077], ["Ge", 0.875, 0.875, 0.3077], ["Ge", 0.0, 0.0, 0.2637], ["Ge", 0.25, 0.25, 0.2637], ["Ge", 0.0, 0.5, 0.2637], ["Ge", 0.25, 0.75, 0.2637], ["Ge", 0.5, 0.0, 0.2637], ["Ge", 0.75, 0.25, 0.2637], ["Ge", 0.5, 0.5, 0.2637], ["Ge", 0.75, 0.75, 0.2637], ["Ge", 0.125, 0.375, 0.2198], ["Ge", 0.375, 0.125, 0.2198], ["Ge", 0.125, 0.875, 0.2198], ["Ge", 0.375, 0.625, 0.2198], ["Ge", 0.625, 0.375, 0.2198], ["Ge", 0.875, 0.125, 0.2198], ["Ge", 0.625, 0.875, 0.2198], ["Ge", 0.875, 0.625, 0.2198], ["Ge", 0.0, 0.25, 0.1758], ["Ge", 0.25, 0.0, 0.1758], ["Ge", 0.0, 0.75, 0.1758], ["Ge", 0.25, 0.5, 0.1758], ["Ge", 0.5, 0.25, 0.1758], ["Ge", 0.75, 0.0, 0.1758], ["Ge", 0.5, 0.75, 0.1758], ["Ge", 0.75, 0.5, 0.1758], ["Ge", 0.125, 0.125, 0.1319], ["Ge", 0.375, 0.375, 0.1319], ["Ge", 0.125, 0.625, 0.1319], ["Ge", 0.375, 0.875, 0.1319], ["Ge", 0.625, 0.125, 0.1319], ["Ge", 0.875, 0.375, 0.1319], ["Ge", 0.625, 0.625, 0.1319], ["Ge", 0.875, 0.875, 0.1319], ["Ge", 0.0008, 0.9957, 0.0897], ["Ge", 0.2541, 0.2486, 0.0863], ["Ge", 0.9993, 0.5001, 0.0866], ["Ge", 0.2531, 0.7468, 0.0884], ["Ge", 0.5015, 0.0048, 0.085], ["Ge", 0.7467, 0.2538, 0.087], ["Ge", 0.5062, 0.4973, 0.0883], ["Ge", 0.7445, 0.7575, 0.0869], ["Ge", 0.1214, 0.3701, 0.0434], ["Ge", 0.3953, 0.145, 0.0385], ["Ge", 0.1401, 0.8815, 0.0452], ["Ge", 0.3834, 0.6249, 0.0468], ["Ge", 0.6304, 0.3838, 0.0392], ["Ge", 0.8747, 0.1212, 0.0487], ["Ge", 0.623, 0.8793, 0.0388], ["Ge", 0.8726, 0.6305, 0.0436], ["Ge", 0.0229, 0.2081, 0.0054], ["Ge", 0.2534, 0.0214, 0.004], ["Ge", 0.9724, 0.7945, 0.0098], ["Ge", 0.2621, 0.4929, 0.0077], ["Ge", 0.4852, 0.308, 0.9886], ["Ge", 0.7672, 0.0003, 0.9996], ["Ge", 0.514, 0.728, 0.9982], ["Ge", 0.7352, 0.5335, 0.9962], ["O", 0.019, 0.4807, 0.6577], ["O", 0.8197, 0.5327, 0.7928], ["Si", 0.0318, 0.872, 0.5225], ["O", 0.9844, 0.9035, 0.7823], ["O", 0.978, 0.3676, 0.9157], ["Si", 0.1814, 0.2007, 0.861], ["Si", 0.9632, 0.5902, 0.7768], ["Sc", 0.856, 0.5932, 0.6826], ["O", 0.9379, 0.1917, 0.9606], ["O", 0.4907, 0.8291, 0.7384], ["O", 0.3693, 0.3092, 0.7117], ["Si", 0.682, 0.5549, 0.7708], ["Sc", 0.8895, 0.1424, 0.8199], ["Sc", 0.394, 0.3431, 0.6126], ["Sc", 0.3982, 0.5855, 0.805], ["O", 0.9948, 0.2927, 0.5131], ["O", 0.89, 0.1672, 0.8806], ["Si", 0.2564, 0.9931, 0.697], ["O", 0.6886, 0.3601, 0.8377], ["O", 0.0743, 0.3069, 0.7095], ["Sc", 0.6195, 0.2604, 0.7653], ["O", 0.3184, 0.2725, 0.4803], ["Si", 0.1509, 0.5986, 0.9278], ["O", 0.7302, 0.1262, 0.7814], ["O", 0.7291, 0.9027, 0.7496], ["O", 0.7299, 0.9274, 0.9056], ["Si", 0.8703, 0.2052, 0.6156], ["Sc", 0.8152, 0.7754, 0.6104], ["O", 0.9341, 0.8983, 0.561], ["O", 0.2103, 0.4784, 0.9095], ["Sc", 0.6321, 0.7945, 0.7102], ["O", 0.9206, 0.8356, 0.8634], ["O", 0.2287, 0.1968, 0.7677], ["O", 0.3934, 0.359, 0.5528], ["O", 0.2115, 0.3383, 0.6414], ["O", 0.7149, 0.9226, 0.5644], ["Si", 0.1292, 0.4036, 0.6776], ["Si", 0.8656, 0.2408, 0.5244], ["Si", 0.7814, 0.8677, 0.8645], ["O", 0.1323, 0.0329, 0.7164], ["O", 0.6147, 0.552, 0.8875], ["Si", 0.9774, 0.225, 0.9135], ["O", 0.5026, 0.9013, 0.4936], ["Si", 0.8167, 0.4181, 0.8314], ["O", 0.3381, 0.9796, 0.5694], ["O", 0.9982, 0.6835, 0.8118], ["Si", 0.83, 0.0032, 0.5616], ["O", 0.5476, 0.3097, 0.9401], ["Sc", 0.4397, 0.0391, 0.8416], ["O", 0.0059, 0.5932, 0.9248], ["Si", 0.0112, 0.8223, 0.8238], ["O", 0.0369, 0.4214, 0.5826], ["Sc", 0.9894, 0.1355, 0.7037], ["O", 0.167, 0.5998, 0.6189], ["Si", 0.0334, 0.5521, 0.6071], ["O", 0.8464, 0.0972, 0.5247], ["O", 0.1399, 0.1274, 0.4518], ["O", 0.4301, 0.7643, 0.9539], ["O", 0.3811, 0.9026, 0.8845], ["O", 0.603, 0.6164, 0.4579], ["O", 0.6976, 0.7556, 0.8553], ["O", 0.3577, 0.0852, 0.711], ["Sc", 0.1725, 0.1818, 0.6186], ["O", 0.0135, 0.9797, 0.4913], ["O", 0.1584, 0.8418, 0.5409], ["O", 0.0209, 0.6227, 0.5595], ["O", 0.5605, 0.9669, 0.8047], ["O", 0.6364, 0.2568, 0.7052], ["O", 0.1908, 0.4338, 0.5198], ["O", 0.6234, 0.6302, 0.979], ["Si", 0.6328, 0.0274, 0.92], ["Sc", 0.1465, 0.0275, 0.7845], ["O", 0.999, 0.7531, 0.497], ["Si", 0.4052, 0.8957, 0.9338], ["O", 0.4627, 0.1918, 0.7764], ["O", 0.7601, 0.7606, 0.4859], ["O", 0.2465, 0.0042, 0.6457], ["Si", 0.2629, 0.4534, 0.8634], ["O", 0.7066, 0.0864, 0.9593], ["Sc", 0.3453, 0.8401, 0.5337], ["O", 0.8798, 0.8922, 0.9841], ["O", 0.2935, 0.9546, 0.9575], ["O", 0.1394, 0.6053, 0.4523], ["O", 0.4567, 0.6964, 0.856], ["O", 0.7861, 0.2656, 0.6485], ["O", 0.3268, 0.7367, 0.7863], ["Si", 0.355, 0.1967, 0.7438], ["O", 0.2851, 0.7603, 0.4805], ["O", 0.574, 0.0955, 0.882], ["O", 0.223, 0.4878, 0.7012], ["O", 0.1162, 0.1946, 0.9055], ["O", 0.7176, 0.4763, 0.6717], ["O", 0.9364, 0.6602, 0.734], ["O", 0.2804, 0.8636, 0.7156], ["Sc", 0.8769, 0.6432, 0.5205], ["O", 0.2488, 0.5778, 0.8391], ["O", 0.1405, 0.1181, 0.9902], ["O", 0.0003, 0.1911, 0.6361], ["O", 0.0424, 0.4782, 0.7732], ["Sc", 0.8943, 0.8617, 0.7267], ["O", 0.8345, 0.0692, 0.6054], ["O", 0.9172, 0.6351, 0.6244], ["O", 0.6383, 0.4301, 0.7587], ["O", 0.5254, 0.9651, 0.9461], ["Si", 0.3616, 0.8496, 0.7584], ["O", 0.3069, 0.1416, 0.8585], ["Si", 0.689, 0.9892, 0.7884], ["O", 0.8069, 0.4904, 0.9505], ["O", 0.9282, 0.5151, 0.4835], ["O", 0.3945, 0.5292, 0.6174], ["Sc", 0.5615, 0.3894, 0.8845], ["O", 0.4519, 0.5304, 0.7032], ["O", 0.344, 0.4577, 0.7711], ["Si", 0.2988, 0.6311, 0.6051], ["Si", 0.5924, 0.6586, 0.8564], ["Sc", 0.6366, 0.8027, 0.5306], ["Sc", 0.0794, 0.3061, 0.777], ["O", 0.4988, 0.7898, 0.5706], ["Sc", 0.2795, 0.7644, 0.8564], ["Si", 0.6733, 0.3364, 0.6672], ["O", 0.086, 0.1401, 0.829], ["O", 0.1998, 0.7166, 0.9079], ["Si", 0.0941, 0.3469, 0.5451], ["O", 0.1613, 0.2331, 0.5629], ["O", 0.7469, 0.6893, 0.5639], ["Si", 0.3665, 0.024, 0.6147], ["O", 0.1857, 0.3411, 0.8443], ["O", 0.473, 0.9435, 0.6345], ["O", 0.9045, 0.9926, 0.6929], ["O", 0.6248, 0.104, 0.4635], ["O", 0.5955, 0.6071, 0.8067], ["O", 0.1423, 0.8658, 0.8343], ["O", 0.3604, 0.4001, 0.9803], ["Si", 0.476, 0.8048, 0.6202], ["O", 0.7714, 0.2872, 0.4905], ["O", 0.782, 0.9651, 0.827], ["O", 0.9073, 0.3222, 0.8136], ["O", 0.5595, 0.3662, 0.6367], ["O", 0.7999, 0.7683, 0.6738], ["O", 0.5743, 0.7338, 0.6476], ["O", 0.178, 0.593, 0.9778], ["O", 0.8463, 0.2772, 0.5726], ["O", 0.6971, 0.6442, 0.7328], ["O", 0.3225, 0.9635, 0.7874], ["Si", 0.3308, 0.3873, 0.5101], ["Sc", 0.5433, 0.5465, 0.6551], ["Si", 0.3478, 0.4489, 0.7222], ["O", 0.3685, 0.1659, 0.6166], ["Si", 0.9106, 0.4903, 0.9157], ["O", 0.9813, 0.1554, 0.7639], ["O", 0.4034, 0.425, 0.8606], ["O", 0.2988, 0.6605, 0.5556], ["Sc", 0.1539, 0.655, 0.5185], ["O", 0.8573, 0.501, 0.8694], ["O", 0.3459, 0.7499, 0.6287], ["O", 0.4021, 0.4881, 0.4835]]}, "definitions": "The barrier for holes is the channel's valence edge less the insulator's, and that for electrons is the insulator's conduction edge less the channel's. By our own rule, the glass's valence edge passes over one filled level for every 20 anions, which in oxides usually puts it 0.2 to 0.7 eV under the highest, and with nitrogen can put it further. Its conduction edge passes over up to as many empty levels that are spread over fewer than ten atoms.", "run_times": ["r²SCAN and HSE06 on the channel's crystal in our DFT code (8 atoms): 44 s on 16 vCPUs (Intel Xeon).", "melt, quench and vibrations of the glass with PET-MAD, 6 runs (112 atoms): 978 to 3,005 s each on 4 vCPUs (AMD EPYC, Intel Xeon).", "r²SCAN relaxation of the glass in our DFT code, 6 runs (112 atoms): 117 to 459 s each on 16 vCPUs (AMD EPYC).", "levels of the glass in our DFT code, once with HSE06 and twice with dielectric-dependent PBE0, 6 runs (112 atoms): 226 to 379 s each on 16 vCPUs (AMD EPYC, Intel Xeon).", "melt and quench of the insulator on the channel with PET-MAD, 10 runs (244 atoms): 617 to 1,587 s each on 16 vCPUs (AMD EPYC, Intel Xeon).", "r²SCAN relaxation of the stack in our DFT code, 10 runs (244 atoms): 232 to 1,167 s each on 16 vCPUs (AMD EPYC, Intel Xeon)."]}